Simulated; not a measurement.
{"formula": "FeTi4S8", "space_group": "C2/m", "property": "surface energy and work function", "of": {"face": "(0 0 1)", "terminations": ["2 S, with FeTi2 at 1.00 Å beneath it as cut", "2 S, with 2 Ti at 1.00 Å beneath it as cut"]}, "method": {"name": "r²SCAN on a slab", "program": "dft", "known_error": "In our r²SCAN tests on four faces of Fe and Ni, work functions were 0.25 to 1.0 eV too low, and Fe's mean surface energy matched measurement; other magnets' are untested."}, "notes": ["The slab was started in the crystal's magnetic order, and no other was tried at the face.", "The surface stress is rough: in our test on one face of a metal, it went from 0.8 to 1.9 N/m with the mesh and the thickness.", "The moments are sizes, for each element's outermost atoms, however deep those lie. Each is within a sphere whose radius is about 0.4 of its atom's shortest bond, so a change in that bond at the face changes the value by that alone.", "The cut breaks 10.1 Ti–S (2.41 to 2.46 Å) and 2.5 Fe–S (2.46 Å) bonds per nm², for the two new faces together.", "The slab's two sides differ, so its energy and stress are their means, and any pair of numbers is in the order of the terminations.", "The slab is bare and stoichiometric. A learned potential (PET-OMat) chose its cut and starting positions, from which r²SCAN relaxed it, with its middle held. A reconstruction may have been missed, and no other thickness was tried.", "The remaining notes are on the crystal's structure and ground state.", "Without a U, r²SCAN can turn an insulating sulfide or selenide with moments into a metal, as r²SCAN did GaV₄S₈ in our tests, though most such metals had no gap in HSE06 either.", "r²SCAN can give a metal moments that are too large, or that the real one lacks, and can choose the wrong order."], "values": {"mean_surface_energy_J_per_m2": 0.6, "work_function_eV": [5.07, 5.75], "mean_tensile_surface_stress_averaged_over_directions_N_per_m": 0.6, "outer_atoms_move_out_from_slab_middle_A": [{"S": 0.11}, {"S": {"least": 0.15, "greatest": 0.34}}], "moment_within_spheres_of_topmost_atoms_μB": [{"Fe": 3.11}, {"Fe": 3.14}], "their_moment_within_spheres_in_the_crystal_μB": [{"Fe": 3.16}, {"Fe": 3.16}]}, "structure": {"cell": {"a": 11.51, "b": 6.867, "c": 8.221, "beta": 133.82}, "sites": [["Fe", "2a", 0, 0, 0], ["Ti", "4h", 0, 0.2598, 0.5], ["Ti", "4i", 0.2551, 0, 0.0065], ["S", "4i", 0.0356, 0, 0.331], ["S", "4i", 0.459, 0, 0.6675], ["S", "8j", 0.2091, 0.2481, 0.1684]], "relaxed_in": "r²SCAN", "starting_structure": "a calculated one from the Materials Project", "slab": {"atoms": 26, "thickness_A": 11.9, "surface_cell": {"a": 6.7, "b": 6.7, "gamma": 118.4}}}, "ground_state": {"method": "r²SCAN", "program": "dft", "energy_above_hull_meV_per_atom": 0, "magnetic_order": "ferromagnetic"}, "run_times": {"this_property": ["The learned potential PET-OMat, first guess at the structure, which DFT may not use (13 atoms): 10 s on 4 vCPUs (AMD EPYC).", "The learned potential PET-OMat, screening and relaxations of candidate slabs, 3 runs (at most 96 atoms): from 55 s (1 face) to 4.6 min (14 faces) on 16 vCPUs (AMD EPYC), summing to 7.0 min.", "r²SCAN relaxation in a fixed cell, 4 runs (spin-polarised, cell with vacuum): from 77 s (26 atoms, 36 k-points, 6 steps) to 4.6 min (52 atoms, 24 k-points, 6 steps) on 16 vCPUs (AMD EPYC), summing to 9.1 min.", "r²SCAN single point, 8 runs (spin-polarised): from 51 s (13 atoms, 768 k-points) to 5.1 min (26 atoms, 480 k-points) on 16 vCPUs (AMD EPYC), summing to 21 min.", "Together these used 9.9 vCPU-hours.", "These runs were for 4 cuts of its faces together."]}}